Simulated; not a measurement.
{"formula": "Sc4AuSnO", "space_group": "Cmcm", "property": "plasma frequency and Fermi velocity", "method": {"name": "r²SCAN", "program": "The DFT code and BoltzTraP2 26.3.1", "known_error": "In our tests on 28 metals, its plasma frequencies missed the measured ones by 13% in the median and were mostly too high, most of all in the magnets Fe and FeSn, at 1.7 and 2.6 times the measured."}, "notes": ["BoltzTraP2 interpolated the bands from 910 irreducible k-points. The sums over the Fermi surface are at 300 K, without spin–orbit coupling. The plasma frequency is Drude's, unscreened. All electrons are taken to have one mean free path λ, which isn't calculated. Correlations that make electrons heavier are left out."], "structure": {"cell": {"a": 6.065, "b": 14.763, "c": 6.067}, "sites": [["Sc", "4c", 0, 0.067, 0.25], ["Sc", "4c", 0, 0.4108, 0.25], ["Sc", "8d", 0.25, 0.25, 0], ["Au", "4c", 0, 0.8813, 0.25], ["Sn", "4c", 0, 0.6076, 0.25], ["O", "4c", 0, 0.2555, 0.25]], "relaxed_in": "r²SCAN", "starting_structure": "a calculated one from the Alexandria database"}, "values": {"plasma_frequency_eV": 1.89, "rms_fermi_velocity_1e5_m_per_s": 2.04, "resistivity_times_mean_free_path_1e-16_ohm_m2": 33.5, "lowest_plasma_frequency_eV": 1.19, "highest_plasma_frequency_eV": 2.19, "resistivity_times_mean_free_path_along_best_axis_1e-16_ohm_m2": 26.3, "resistivity_times_mean_free_path_along_worst_axis_1e-16_ohm_m2": 58.5}, "ground_state": {"method": "r²SCAN", "program": "dft", "energy_above_hull_meV_per_atom": 77, "magnetic_order": "none"}, "notes_on_the_results": {"notes": ["The plasma frequency is 2.19 eV along a, 2.11 along c and 1.19 along b, with a root mean square of 1.89. On their own k-mesh, these sums have 0.63 states per eV and atom at the Fermi level.", "The resistivity times λ is 26.3 × 10⁻¹⁶ Ω m² along a, 29.0 along c and 58.5 along b, with a harmonic mean of 33.5."]}, "run_times": {"this_property": ["r²SCAN single point with band energies, 8 runs (14 atoms, 160 k-points): from 10 s (bands at 62 k-points) to 44 s (bands at 320 k-points) on 16 vCPUs, summing to 3.4 min.", "BoltzTraP2, band interpolation and Boltzmann transport, 4 runs (14 atoms, 7 bands): from 3 s (150 irreducible k-points) to 6 s (910 irreducible k-points) on 4 vCPUs (Intel Xeon), summing to 17 s.", "Together these used 56 vCPU-minutes."]}}